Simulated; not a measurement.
{"material": "amorphous SiO₂/largely crystalline HfO₂ with an oxide layer of 50% Be and 50% La, at 3.6×10¹⁴ cations/cm²", "family": "thinner and thicker dipole layers between amorphous silica and largely crystalline hafnia", "design": {"dopant": "La", "codopant": "Be", "share": 50, "cations": 4}, "added_cations_1e14_per_cm2": {"Be": 1.81, "La": 1.81}, "method": "Learned potentials made this structure. NEP89 quenched the two films, and PET-MAD relaxed them, and then, with every mass set to 25 u, melted the middle of the stack at 5000 K, held it at 3200 K for 4.5 ps, cooled it to 1400 K in 9 ps and then to 100 K, and relaxed it. r²SCAN at 500 eV (PAW, Γ point, dipole correction) then relaxed it for up to 12 steps, towards 0.12 eV/Å. Atoms tagged 0 stayed where the potentials put them, and those tagged 2 moved as one body. The undoped stacks' and crystalline oxides' values were calculated beforehand in the DFT code, with the same PAW files. A threshold shift is the vacuum step of a blank, which is the same stack with a layer of HfO₂, less this stack's. The blank's layer has as many cations as this one. What HSE06 adds to the blank is taken from a blank with eight. No cell was tested for whether bonds still join the silica to the hafnia.", "check_against_measurements": "At this dose the method failed its check. With La, Al and Y, mean shifts from the blank were 0.165 V off, where predicting no shift gives 0.166, though the three came out in the measured order. From the stack with no layer, which wasn't the check's zero, they were 0.05 V off. The measured values were interpolated or scaled from other doses, and the other elements and quantities are unchecked at this one. No measured shift was compared for Be. Measured with La alone, in other stacks: −55 mV for each 10¹⁴/cm² (Suarez-Segovia et al., IEEE Electron Device Letters), and −0.35 V from a cap of unknown dose (Sato et al., VLSI Symposium 2008).", "limits": "There is no silicon channel, gate metal or fixed charge, and the layer was put at the interface by hand. The potentials have no explicit long-range electrostatics. PET-MAD's energies favour large dipoles more than r²SCAN's do, so it probably exaggerates differences between layers. The slab's free faces can set its gap. The melt's height is fixed by an assumed volume for each oxide, which the added thickness mostly repeats.", "note": "This is one small glass. Its step scatters from glass to glass by 0.6 to 1.2 V, depending on the layer, so only the mean of many is a prediction. A state's shares are as the DFT code divides it among the atoms, and another division would give other shares.", "zero_of_the_shifts": "The blank only adds HfO₂ to HfO₂, which should shift nothing, yet its vacuum step lies 0.21 ± 0.05 V from that of the stack with no layer, for an unknown cause. So the zero of these shifts is unsure by about that much, and those from the blank were mostly more negative than the measured ones.", "threshold_shift_of_all_cells_V": {"mean": -0.301, "standard_error": 0.077, "cells": 127, "mean_from_the_stack_with_no_layer": -0.089}, "r2SCAN": {"vacuum_step_hafnia_less_silica_eV": -2.047, "slab_gap_eV": 2.826, "highest_filled_state_shares": {"Si": 0.01, "O": 0.92, "Hf": 0.0, "La": 0.0, "Be": 0.07}, "lowest_empty_state_shares": {"Si": 0.0, "O": 0.39, "Hf": 0.61, "La": 0.0, "Be": 0.0}, "threshold_shift_V": 1.381, "largest_force_left_eV_per_angstrom": 0.087, "dopants": {"Be": {"effective_coordination_number": 2.57, "oxygen_bond_angstrom": 1.524, "share_of_its_oxygens_on_Si": 0.8, "share_of_its_oxygens_on_Hf": 0.0}, "La": {"effective_coordination_number": 4.7, "oxygen_bond_angstrom": 2.403, "share_of_its_oxygens_on_Si": 0.5, "share_of_its_oxygens_on_Hf": 0.5}}, "Si_O_Si_bridges": 42, "oxygens_on_one_Si": 12, "O_O_bonds": 0}, "structure_from_the_learned_potentials": {"cell_angstrom": [10.5, 10.5, 28.0], "elements": "Si O Si O O O O O O Si O O Si O O O Si O O O Si O O O Si O O O O O Si O Si Si Si Si Si Si O O O O O Si Si O O O Si O O Si O Si Si O O Si O Si O O O O Si O O O O O Si O O O O Hf O O O O Hf O O Hf O Hf Hf O O O O O Hf O Hf O Hf O Hf Hf Hf O Hf O Hf O Hf O Hf O O Hf O O Hf O Hf O O O O O O Hf Hf Hf Hf O O O O Hf O O O O O O O O O Hf O O La O O O La Be O O Be", "tags": "110101100111101110000000111110101111000111001001001010011001101110010001122221121222121211112112111212122211222112112211121112211222222211112212111111111", "positions_angstrom": [[5.532, 0.84, 15.17], [8.148, 0.561, 12.136], [9.562, 9.841, 6.746], [4.477, 4.855, 13.448], [8.583, 8.67, 6.138], [0.773, 5.757, 10.709], [1.824, 1.344, 12.522], [3.155, 3.699, 8.301], [9.185, 4.072, 6.041], [2.161, 6.55, 10.963], [2.547, 0.223, 10.206], [0.064, 0.53, 10.775], [7.965, 7.943, 9.88], [2.905, 9.26, 8.034], [4.525, 9.02, 10.096], [6.315, 3.02, 10.665], [2.975, 9.274, 9.66], [1.441, 1.63, 7.737], [7.373, 2.01, 6.221], [2.531, 6.176, 7.751], [7.741, 3.559, 6.672], [5.068, 5.57, 8.031], [2.299, 7.861, 5.81], [6.284, 1.317, 8.492], [1.51, 1.258, 10.929], [1.503, 2.666, 10.066], [9.298, 4.939, 12.326], [8.793, 6.443, 14.569], [6.866, 0.463, 14.311], [8.574, 0.166, 7.763], [4.74, 6.455, 13.516], [7.752, 3.458, 8.328], [5.374, 8.462, 11.331], [7.118, 2.419, 9.415], [7.608, 7.459, 14.345], [7.235, 10.086, 13.018], [7.122, 0.737, 7.236], [2.515, 6.272, 6.133], [0.587, 4.054, 7.756], [4.592, 7.307, 12.139], [7.81, 3.446, 14.63], [3.321, 5.681, 10.155], [2.121, 0.061, 5.833], [1.067, 1.28, 6.168], [9.864, 6.204, 11.414], [4.037, 5.784, 5.656], [10.129, 0.573, 5.833], [2.132, 8.054, 10.339], [3.575, 5.255, 8.585], [0.416, 9.106, 7.258], [6.161, 1.502, 16.568], [7.108, 8.424, 6.837], [8.9, 6.658, 10.159], [5.492, 5.781, 6.47], [1.964, 9.177, 6.708], [8.657, 9.37, 10.234], [5.833, 9.683, 12.315], [1.657, 3.068, 8.473], [7.347, 8.009, 8.396], [2.274, 7.747, 13.838], [3.774, 7.278, 14.612], [6.373, 9.893, 6.678], [6.707, 7.724, 10.854], [2.247, 6.595, 12.636], [8.986, 0.382, 10.729], [0.985, 2.749, 5.459], [1.237, 5.369, 5.585], [8.444, 1.65, 9.931], [6.233, 7.219, 6.204], [6.572, 4.59, 6.144], [0.334, 4.105, 6.156], [10.15, 7.481, 12.319], [8.07, 8.68, 13.288], [2.371, 8.29, 20.721], [0.608, 3.356, 22.536], [4.12, 7.176, 21.008], [5.866, 5.769, 20.522], [9.761, 9.374, 17.482], [2.696, 7.088, 17.306], [7.624, 0.549, 22.473], [4.071, 8.481, 16.712], [4.116, 3.36, 22.534], [0.615, 0.547, 22.479], [4.114, 1.925, 21.009], [9.445, 6.947, 16.993], [0.62, 7.173, 21.014], [7.572, 3.202, 16.825], [7.612, 3.359, 22.532], [7.542, 1.822, 18.829], [10.458, 9.961, 13.496], [0.66, 6.859, 18.816], [4.81, 2.021, 14.317], [9.363, 4.509, 22.109], [2.148, 4.395, 16.59], [5.962, 5.553, 18.26], [2.359, 0.512, 20.524], [9.212, 0.578, 18.375], [9.294, 1.82, 16.839], [5.792, 0.651, 18.441], [2.362, 4.508, 22.109], [2.274, 5.399, 18.32], [5.864, 3.04, 20.714], [9.405, 5.502, 18.405], [4.113, 5.8, 22.475], [0.61, 1.922, 21.007], [4.127, 8.608, 22.536], [7.916, 8.228, 17.41], [2.158, 1.785, 16.588], [5.865, 4.51, 22.103], [7.62, 8.609, 22.534], [5.871, 8.292, 20.712], [0.532, 3.027, 16.886], [7.701, 4.38, 18.528], [9.363, 5.769, 20.528], [9.394, 4.572, 14.322], [4.67, 10.06, 15.586], [9.373, 9.761, 22.105], [9.374, 8.29, 20.72], [4.139, 5.117, 18.766], [2.45, 9.239, 13.345], [7.687, 6.883, 18.901], [0.625, 8.605, 22.541], [7.236, 8.373, 15.602], [2.502, 0.659, 18.199], [0.778, 7.972, 16.942], [7.616, 1.925, 21.003], [5.873, 9.758, 22.104], [4.323, 9.76, 18.27], [6.014, 4.414, 16.634], [5.868, 0.516, 20.522], [7.611, 5.801, 22.481], [7.62, 7.176, 21.008], [4.117, 0.549, 22.477], [2.361, 3.037, 20.724], [9.369, 0.515, 20.518], [2.357, 5.764, 20.526], [9.332, 4.382, 16.562], [4.122, 1.768, 18.869], [5.611, 7.392, 17.415], [6.32, 6.604, 13.877], [0.614, 5.798, 22.486], [2.372, 9.758, 22.109], [7.401, 9.86, 18.396], [9.362, 3.043, 20.716], [2.807, 3.276, 14.555], [0.496, 3.435, 14.786], [1.194, 7.52, 15.041], [0.627, 1.427, 18.76], [6.283, 3.324, 12.873], [1.369, 10.361, 13.193], [0.511, 4.212, 18.581], [2.079, 9.522, 17.122], [9.814, 8.739, 13.047]]}, "structure_after_r2SCAN": {"cell_angstrom": [10.5, 10.5, 28.0], "elements": "Si O Si O O O O O O Si O O Si O O O Si O O O Si O O O Si O O O O O Si O Si Si Si Si Si Si O O O O O Si Si O O O Si O O Si O Si Si O O Si O Si O O O O Si O O O O O Si O O O O Hf O O O O Hf O O Hf O Hf Hf O O O O O Hf O Hf O Hf O Hf Hf Hf O Hf O Hf O Hf O Hf O O Hf O O Hf O Hf O O O O O O Hf Hf Hf Hf O O O O Hf O O O O O O O O O Hf O O La O O O La Be O O Be", "tags": "110101100111101110000000111110101111000111001001001010011001101110010001122221121222121211112112111212122211222112112211121112211222222211112212111111111", "positions_angstrom": [[5.671, 0.992, 14.968], [8.252, 0.561, 12.099], [9.562, 9.841, 6.746], [4.352, 4.934, 13.302], [8.583, 8.67, 6.138], [0.845, 5.776, 10.589], [1.827, 1.358, 12.486], [3.155, 3.699, 8.301], [9.185, 4.072, 6.041], [2.211, 6.587, 10.902], [2.616, 0.256, 10.2], [0.112, 0.513, 10.695], [8.001, 7.944, 9.848], [2.905, 9.26, 8.034], [4.611, 9.088, 10.011], [6.321, 3.066, 10.6], [3.042, 9.312, 9.637], [1.441, 1.63, 7.737], [7.373, 2.01, 6.221], [2.531, 6.176, 7.751], [7.741, 3.559, 6.672], [5.068, 5.57, 8.031], [2.299, 7.861, 5.81], [6.284, 1.317, 8.492], [1.534, 1.257, 10.883], [1.513, 2.685, 10.067], [9.334, 4.918, 12.134], [8.798, 6.42, 14.353], [7.026, 0.39, 14.313], [8.574, 0.166, 7.763], [4.7, 6.511, 13.378], [7.752, 3.458, 8.328], [5.437, 8.521, 11.256], [7.132, 2.41, 9.394], [7.587, 7.39, 14.129], [7.324, 10.098, 12.956], [7.122, 0.737, 7.236], [2.515, 6.272, 6.133], [0.587, 4.054, 7.756], [4.571, 7.411, 12.035], [7.907, 3.485, 14.435], [3.385, 5.691, 10.154], [2.121, 0.061, 5.833], [1.067, 1.28, 6.168], [9.916, 6.197, 11.264], [4.037, 5.784, 5.656], [10.129, 0.573, 5.833], [2.203, 8.093, 10.31], [3.575, 5.255, 8.585], [0.416, 9.106, 7.258], [6.224, 1.754, 16.339], [7.108, 8.424, 6.837], [8.94, 6.649, 10.03], [5.492, 5.781, 6.47], [1.964, 9.177, 6.708], [8.699, 9.364, 10.196], [5.913, 9.726, 12.248], [1.657, 3.068, 8.473], [7.347, 8.009, 8.396], [2.317, 7.82, 13.729], [3.837, 7.386, 14.497], [6.373, 9.893, 6.678], [6.755, 7.71, 10.841], [2.274, 6.644, 12.564], [9.029, 0.379, 10.676], [0.985, 2.749, 5.459], [1.237, 5.369, 5.585], [8.465, 1.654, 9.905], [6.233, 7.219, 6.204], [6.572, 4.59, 6.144], [0.334, 4.105, 6.156], [10.194, 7.467, 12.18], [8.113, 8.652, 13.159], [2.443, 8.517, 20.436], [0.68, 3.584, 22.252], [4.192, 7.404, 20.723], [5.937, 5.997, 20.238], [9.799, 9.529, 17.233], [2.758, 7.258, 17.129], [7.696, 0.777, 22.188], [4.115, 8.654, 16.538], [4.188, 3.588, 22.25], [0.686, 0.775, 22.194], [4.185, 2.153, 20.725], [9.492, 7.108, 16.706], [0.692, 7.401, 20.73], [7.658, 3.373, 16.612], [7.683, 3.586, 22.248], [7.595, 2.005, 18.563], [10.482, 9.909, 13.443], [0.697, 7.049, 18.563], [5.008, 2.108, 14.004], [9.434, 4.736, 21.825], [2.183, 4.516, 16.343], [6.015, 5.712, 18.013], [2.43, 0.74, 20.24], [9.254, 0.745, 18.095], [9.353, 1.976, 16.587], [5.832, 0.821, 18.16], [2.434, 4.736, 21.825], [2.373, 5.523, 18.042], [5.935, 3.268, 20.43], [9.486, 5.678, 18.137], [4.184, 6.027, 22.191], [0.682, 2.15, 20.723], [4.198, 8.836, 22.252], [7.966, 8.378, 17.126], [2.255, 1.907, 16.324], [5.937, 4.737, 21.819], [7.691, 8.836, 22.249], [5.942, 8.52, 20.428], [0.633, 3.162, 16.689], [7.78, 4.567, 18.31], [9.435, 5.996, 20.244], [9.487, 4.58, 14.134], [4.744, 10.287, 15.485], [9.445, 9.989, 21.821], [9.445, 8.518, 20.436], [4.22, 5.129, 18.477], [2.509, 9.319, 13.267], [7.771, 7.085, 18.627], [0.696, 8.833, 22.257], [7.092, 8.24, 15.385], [2.582, 0.816, 17.956], [0.82, 8.141, 16.745], [7.687, 2.152, 20.719], [5.944, 9.986, 21.82], [4.338, 9.936, 18.111], [6.185, 4.679, 16.34], [5.939, 0.744, 20.238], [7.683, 6.029, 22.197], [7.691, 7.403, 20.724], [4.188, 0.777, 22.193], [2.433, 3.264, 20.44], [9.44, 0.743, 20.233], [2.428, 5.992, 20.242], [9.452, 4.523, 16.332], [4.184, 1.966, 18.589], [5.588, 7.586, 17.349], [6.331, 6.493, 13.599], [0.686, 6.025, 22.202], [2.443, 9.986, 21.825], [7.439, 10.056, 18.038], [9.434, 3.271, 20.431], [2.806, 3.114, 14.215], [0.566, 3.433, 14.567], [1.226, 7.555, 14.889], [0.696, 1.618, 18.47], [6.345, 3.715, 12.697], [1.365, 10.362, 13.134], [0.59, 4.39, 18.371], [2.135, 9.679, 16.877], [9.844, 8.697, 12.951]]}, "run_times": ["melt and quench of 2 cells with the learned potential PET-MAD, 64 runs (153 atoms): 1,815 to 4,744 s each on 4 vCPUs (AMD EPYC, Intel Xeon).", "r²SCAN relaxation, 127 runs (153 atoms): 96 to 649 s each on 16 vCPUs (AMD EPYC, Intel Xeon).", "HSE06 single point, 4 runs (153 atoms): 370 to 755 s each on 16 vCPUs (AMD EPYC, Intel Xeon)."]}